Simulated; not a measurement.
{"formula": "K3GdAs2S8", "space_group": "C2/c", "property": "relaxed structure and formation energy", "method": {"name": "r²SCAN+rVV10", "program": "dft", "known_error": "On compounds with a large volume per atom in our tests, it missed measured formation enthalpies by 0.06 eV per atom and volumes by 1.7% on average. Its competing phases and elements may have used one too. Put on one zero, their energies agreed within 0.13 meV per atom in nine of ten, but about one magnetic run in fifty ended in another state."}, "notes": ["A learned potential took the relaxation's first steps, and DFT finished it. No distortion of lower symmetry was looked for, except any that an order of spins or orbitals brings, so the crystal may be unstable against one.", "The hull is built from a list of measured and predicted phases of these elements, in the same method. Most of those were relaxed by a learned potential and then loosely by DFT, which in a few left the potential's cell as it was.", "A label such as K1 counts that element's sites, in the structure's order.", "Our list of phases has no other structure of this formula, so none was compared.", "The gap in r²SCAN+rVV10 is typically 20 to 30% too narrow, by our tests.", "r²SCAN+rVV10 can choose the wrong magnetic order, or give one to a crystal that really has none."], "caution": "Some of these results are doubtful; see the notes after them.", "structure": {"cell": {"a": 10.342, "b": 18.553, "c": 8.749, "beta": 116.55}, "sites": [["K", "4a", 0, 0, 0], ["K", "4e", 0, 0.2359, 0.25], ["K", "4e", 0, 0.4947, 0.25], ["Gd", "4e", 0, 0.7435, 0.25], ["As", "8f", 0.2192, 0.3782, 0.1032], ["S", "8f", 0.0122, 0.3568, 0.5186], ["S", "8f", 0.1817, 0.1758, 0.65], ["S", "8f", 0.2002, 0.172, 0.0627], ["S", "8f", 0.246, 0.0084, 0.8728]], "relaxed_in": "r²SCAN+rVV10", "before_relaxation": {"source": "a measured one from the Crystallography Open Database", "space_group": "C2/c", "cell": {"a": 10.348, "b": 18.804, "c": 8.824, "beta": 117.06}, "sites": [["K", "4a", 0, 0, 0], ["K", "4e", 0, 0.2364, 0.25], ["K", "4e", 0, 0.4946, 0.25], ["Gd", "4e", 0, 0.7432, 0.25], ["As", "8f", 0.2181, 0.3767, 0.1027], ["S", "8f", 0.0131, 0.3557, 0.5202], ["S", "8f", 0.1818, 0.1768, 0.6528], ["S", "8f", 0.2006, 0.1726, 0.0599], ["S", "8f", 0.2464, 0.0116, 0.8727]]}}, "values": {"formation_energy_eV_per_atom": -1.077, "energy_above_hull_meV_per_atom": 0, "cohesive_energy_eV_per_atom": 3.78, "band_gap_eV": 1.99, "gap_is_direct": false, "least_direct_gap_eV": 2.11, "density_g_per_cm3": 3.01, "volume_Å3_per_atom": 26.82, "magnetic_order": "ferromagnetic", "kind_of_order_is_decided_in_this_method": false, "net_moment_μB_per_formula_unit": 7.0, "dimensions_of_bonding": 3, "is_polar": false, "nearest_neighbours_Å": {"As–S": 2.13, "Gd–S": 2.79, "K–S": 3.12}, "neighbours": {"K1": "8 S (4 at 3.12 to 3.20 and 4 at 3.70 to 3.71 Å)", "K2 and K3": "8 S at 3.18 to 3.45 Å", "Gd": "8 S at 2.79 to 3.08 Å", "As": "4 S (1 at 2.13 and 3 at 2.18 Å) [AsS₄ tetrahedron, angles 105 to 113°]", "S1 and S2": "1 As at 2.18 Å, 1 Gd at 2.79 to 2.83 Å and 3 K at 3.21 to 3.70 Å", "S3": "1 As at 2.18 Å, 2 Gd at 3.03 and 3.08 Å and 2 K at 3.38 and 3.71 Å", "S4": "1 As at 2.13 Å and 4 K at 3.12 to 3.25 Å"}, "shortest_distances_of_other_pairs_Å": {"K–As": 3.74}, "lowest_mixture_of_other_formulas": [{"formula": "KAsS3", "space_group": "P2_1", "share_of_atoms": 0.393, "formation_energy_eV_per_atom": -0.628, "structure_is_from": "Alexandria"}, {"formula": "K3AsS4", "space_group": "Pnma", "share_of_atoms": 0.286, "formation_energy_eV_per_atom": -1.056, "structure_is_from": "the Materials Project"}, {"formula": "Gd10S19", "space_group": "P4_2/n", "share_of_atoms": 0.207, "formation_energy_eV_per_atom": -2.096, "structure_is_from": "the Materials Project"}, {"formula": "KAsS2", "space_group": "Cc", "share_of_atoms": 0.114, "formation_energy_eV_per_atom": -0.784, "structure_is_by_analogy": true}], "energy_above_that_mixture_meV_per_atom": -5}, "measured": ["Measured at 200 K: a = 10.348 Å, b = 18.804 Å, c = 8.824 Å and β = 117.06° (Wu et al., Inorganic Chemistry, 2006; COD 4332842). The relaxed volume is 1.8% smaller. In the measured cell, the relaxed fractional coordinates put every atom within 0.06 Å of its measured place.", "Measured: volume 27.30 Å³/atom (200 K, diffraction)."], "notes_on_the_results": {"notes": ["The lowest orders that were compared lie within 1 meV per magnetic atom of each other, so in this method the crystal would order only below about 10 K, if at all, unless other pairs of spins couple more strongly.", "Through its 8 S, Gd shares edges with 2 Gd and 4 As. Through its 4 S, As shares edges with 2 Gd. That count leaves out K.", "The formation energy is relative to bcc K, ferromagnetic hcp Gd, grey As and orthorhombic S₈.", "The magnetic order is undecided, since the lowest states are too close to rank with confidence.", "The band gap runs from the top of the valence bands at the zone-boundary point k = (0, 1, 0) in the majority spin to the bottom of the conduction bands at Γ in the other. The least direct gap within one spin lies at the zone-boundary point k = (0, 1, 0). Here k is in the reciprocal axes of the conventional cell."]}, "run_times": {"relaxation_and_ground_state": ["The learned potential PET-OMat, first guess at the structure, which DFT may not use (28 atoms): 8 s on 4 vCPUs (AMD EPYC).", "r²SCAN+rVV10 single point, 15 runs (spin-polarised): from 12 s (28 atoms, 20 k-points, light settings) to 67 s (56 atoms, 24 k-points) on 16 vCPUs (AMD EPYC), summing to 6.0 min.", "r²SCAN+rVV10 relaxation (28 atoms, 16 k-points, spin-polarised, 7 steps): 36 s on 16 vCPUs (AMD EPYC).", "r²SCAN+rVV10 single point with band energies, 2 runs (28 atoms, 48 k-points, spin-polarised): 33 s (bands at 10 k-points) and 67 s (bands at 44 k-points) on 16 vCPUs (AMD EPYC).", "Together these used 2.2 vCPU-hours."]}}